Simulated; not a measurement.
{"property": "XPS core-level shifts at a defect", "host": "zinc-blende ZnSe", "formula": "ZnSe", "space_group": "F-43m", "defect": "an interstitial H", "symbol": "H_i(-1)", "charge": -1, "series": ["Core-level shifts of the host's atoms around an interstitial guest in zinc-blende ZnSe"], "method": "Every value is calculated by DFT, and not measured, in the plane-wave PAW program VASP 6.6.1. The cell has 216 sites, on a lattice from r²SCAN in our DFT code, with one mean-value k-point, a cutoff of 320 eV, a finer grid for the density than usual and the PAW files H, Se_GW and Zn. The start is the lowest state of this charge in an earlier search of many sites, shapes and spins, in r²SCAN and HSE06. Its relaxation is in the meta-GGA r²SCAN, as a closed shell. That state's bonds, charges and core levels are used to choose at most three atoms, within 5.5 Å of the defect. On that structure, r²SCAN, the screened hybrid HSE06 and the GGA PBEsol give each one's binding energy as the difference of two total energies (ΔSCF), without and with a whole core hole. Its electron leaves the cell, the valence electrons relax, and the atoms and the other core electrons are held. The hole has no spin, and there is no spin–orbit coupling. Such an energy holds a constant of the PAW file, so only its shift is given, from a reference in the same supercell. Our own code aligns each cell with the perfect one by its far atoms' core levels, and takes out the potential of a charged defect's images, as Kumagai and Oba's point charges (Phys. Rev. B 89, 195205) in the crystal's calculated static permittivity. Bader charges are from critic2, with the smooth valence density summed in the whole density's basins, so they can differ from all-electron ones. The warm-ups start from neutral atoms' density, which in a charged cell draws a harmless warning from VASP's mixer (BRMIX).", "definitions": "A positive shift is to a higher binding energy. It's that between two peaks of one sample, with one Fermi level, in the limit of few defects. A defect that moves the Fermi level also moves all the peaks together, which isn't counted. A charged defect's own potential is counted, with no screening by free carriers or by a nearby defect of the other sign. The initial-state part is from the Kohn–Sham core level in the ground state, and the screening part is the rest, which is negative where the electrons screen the hole better than at the reference. The final state is the one that an SCF with a closed shell reached, and there are no satellites, widths or intensities. Few atoms lie beside a dilute defect, so a shift doesn't show that its peak could be seen. A small v is a vacancy.", "lab_check": "This method missed its lab check, whose mark was a mean miss of 25%. On 36 shifts of a host's atom with one or two known bonds changed, r²SCAN's mean miss was 0.63 eV, or 56% of the measured shifts' mean size (59% in HSE06 and 52% in PBEsol). Of the 34 that were measured at 0.3 eV or more, it gave 33 the right sign and 1 almost no shift, but it gave the smaller shift of Si–H in silicon the wrong sign. All are lines of O, C, Si, Ge or As, so no metal's line was checked, and none was measured at a lone defect in a bulk crystal. They are of the same bond at a surface, at an interface or in a film, where its strain, screening and charge differ. Our shift was too large in 13 of the 14 where our defect was charged (mostly O–H), and too small in 15 of the 22 where it was neutral. On 6 shifts between two forms of a guest, mostly in heavily doped or implanted samples, r²SCAN's mean miss was 2.55 eV (89%), with every sign right. Most of that miss is from two shifts in SiO₂ between forms of opposite charge, which it made about 2.5 times too large.", "known_error": "In our tests in r²SCAN, a cell about twice as large moved 35 shifts at 16 charged defects by a mean 0.02 eV (1.5% of their mean size) and at most 0.08, and 12 shifts at 6 neutral ones by a mean 0.04 eV (6%) and at most 0.15, at a deep defect in silicon. A cutoff of 600 eV with harder PAW files for the light elements moved 20 shifts by a mean 0.01 eV (0.7%). Like atoms' core levels in the perfect cells differ by up to 0.04 eV, and mostly by under 0.01, so a shift of under 0.1 eV means little. Searching 61 defects again, with three times the random moves, found a lower state at 7 of their 183 stable charges (4%).", "notes": ["H has no core level."], "lines": [{"line": "Zn 2p", "atom": "Zn2", "which": "the Zn whose bonds the defect changes most, or one of several such, which is on or near a site of its own, 1.8 Å from the nearest part of the defect", "neighbours_in_r²SCAN": "1 H at 1.75 Å, 4 Se at 2.46 to 2.90 Å and 1 Zn at 2.95 Å", "Bader_charge_in_r²SCAN_e": 0.83, "against": "the line of Zn in the perfect crystal", "shift_eV": {"r²SCAN": -0.75, "HSE06": -0.76, "PBEsol": -0.71}, "agreement_between_methods": "The three methods agree on the sign. They span 0.05 eV, or 7% of their mean size.", "parts_in_r²SCAN_eV": {"initial_state": -0.74, "screening": -0.01}, "alignment_and_images_included_in_r²SCAN_eV": -0.24, "reference_sites_in_r²SCAN": [{"neighbours": "4 Se at 2.45 Å", "Bader_charge_e": 0.8}]}, {"line": "Se 3d", "atom": "Se13", "which": "the Se whose bonds the defect changes most, or one of several such, which is on or near a site of its own, 4.7 Å from the nearest part of the defect", "neighbours_in_r²SCAN": "4 Zn at 2.42 to 2.90 Å", "Bader_charge_in_r²SCAN_e": -0.8, "against": "the line of Se in the perfect crystal", "shift_eV": {"r²SCAN": -0.66, "HSE06": -0.68, "PBEsol": -0.63}, "agreement_between_methods": "The three methods agree on the sign. They span 0.05 eV, or 8% of their mean size.", "parts_in_r²SCAN_eV": {"initial_state": -0.64, "screening": -0.02}, "alignment_and_images_included_in_r²SCAN_eV": -0.23, "reference_sites_in_r²SCAN": [{"neighbours": "4 Zn at 2.45 Å", "Bader_charge_e": -0.8}]}], "structure_in_r²SCAN": {"shape": "One H lies between the sites, with 2 Zn at 1.75 to 1.76 Å.", "largest_force_eV_per_Å": 0.03, "triplet_above_the_closed_shell_at_this_structure_and_k_point_eV": 2.24, "nearest_and_most_shifted_atoms": {"columns": "atom, x, y and z (Å from the defect's middle), Bader charge (e), and initial-state shift (eV; Se 3d and Zn 2p) from its own site in the perfect crystal, or for one of the defect's own atoms from its reference", "rows": ["H1 0.000 0.000 0.000 -0.48 –", "Zn2 1.042 -0.941 -1.045 +0.83 -0.74", "Zn3 -1.043 -0.951 1.045 +0.84 -0.74", "Zn4 1.422 1.544 1.414 +0.82 -0.46", "Zn5 -1.415 1.546 -1.422 +0.82 -0.46", "Se6 0.007 -2.919 -0.006 -0.82 -0.67", "Se7 -2.929 0.187 -0.050 -0.80 -0.44", "Se8 0.050 0.187 2.931 -0.80 -0.44", "Se9 2.938 0.187 0.040 -0.80 -0.44", "Se10 -0.041 0.186 -2.940 -0.80 -0.45", "Se11 0.005 2.993 -0.005 -0.80 -0.32", "Se12 -2.725 -2.576 2.725 -0.80 -0.62", "Se13 2.737 -2.579 -2.738 -0.80 -0.64", "Zn14 -1.442 -4.186 -1.455 +0.80 -0.33", "Zn15 1.454 -4.189 1.446 +0.80 -0.33", "Zn16 -4.277 -1.285 -1.435 +0.80 -0.28"]}, "primitive_cell_Å": ["2.8333 -2.8333 0.0000", "-2.8333 0.0000 -2.8333", "2.8333 2.8333 0.0000"], "supercell_matrix": [[-3, 0, 3], [-3, 0, -3], [-3, -6, -3]], "nearest_image_Å": 17}, "run_times": ["r²SCAN relaxation in VASP, with core levels and a triplet's single point (217 atoms): 4,740 s on 16 vCPUs (Intel Xeon).", "r²SCAN relaxation of the perfect cell in VASP, with core levels (216 atoms): 1,270 s on 16 vCPUs (AMD EPYC).", "r²SCAN single point in VASP, and its Bader charges in critic2, 2 runs (216 to 217 atoms): 962 to 1,027 s each on 16 vCPUs (AMD EPYC, Intel Xeon).", "r²SCAN single points without a core hole and with each, in VASP, from a semilocal warm-up, 3 runs (216 to 217 atoms): 1,303 to 5,161 s each on 16 vCPUs (Intel Xeon).", "HSE06 single point without a core hole, in VASP, from a semilocal warm-up, 2 runs (216 to 217 atoms): 4,806 to 6,090 s each on 16 vCPUs (AMD EPYC, Intel Xeon).", "HSE06 single point with a core hole, in VASP, from a semilocal warm-up, 4 runs (216 to 217 atoms): 4,462 to 9,004 s each on 16 vCPUs (AMD EPYC, Intel Xeon).", "PBEsol single points without a core hole and with each, in VASP, from a semilocal warm-up, 3 runs (216 to 217 atoms): 960 to 2,395 s each on 16 vCPUs (AMD EPYC, Intel Xeon).", "PBEsol single point without a core hole, in VASP, from a semilocal warm-up (216 atoms): 450 s on 16 vCPUs (AMD EPYC)."]}